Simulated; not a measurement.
{"formula": "OsClF3", "space_group": "P-1", "property": "effective masses", "method": {"name": "r²SCAN+rVV10 without spin–orbit coupling or phonons, as the bare bands' conductivity masses, averaged over each edge's carriers at 300 K", "program": "The DFT code and BoltzTraP2 26.3.1"}, "notes": ["A carrier's mass is the harmonic mean over directions.", "The distance to the next band is the least at one k-point, among the states within 0.1 eV of the edge.", "Spin–orbit coupling on its heavy atoms can change the masses markedly.", "The moments are held in their order, which a real crystal may have lost at 300 K. Another order, even of nearly the same energy, can halve or double a heavy mass.", "Values are capped at 50 mₑ. A heavier mass is only rough, and the interpolation's noise can make it far too light.", "The remaining notes are on the crystal's structure and ground state.", "Without a U, the gap in r²SCAN+rVV10 of a compound with moments on an open d shell can be several times too narrow.", "The magnetic orders were compared without spin–orbit coupling, which is strong on Os, and can change which is lowest.", "r²SCAN+rVV10 can choose the wrong magnetic order, or give one to a crystal that really has none."], "caution": "Some of these results are doubtful; see the notes after them.", "values": {"electron_mass_mₑ": 4.2, "electron_masses_by_direction_mₑ": {"at 9° from a": 1.7, "at 19° from [111]": 7.2, "at 8° from [01−1]": "over 50"}, "electron_density_of_states_mass_mₑ": 9.4, "effective_density_of_conduction_states_at_300_K_per_cm3": 7.2e+20, "distance_to_the_next_conduction_band_of_its_spin_eV": 0.11, "hole_mass_mₑ": 38, "hole_masses_by_direction_mₑ": {"at 10° from [01−1]": 16, "at 22° from [011]": "over 50", "at 13° from a": "over 50"}, "hole_density_of_states_mass_mₑ": 22, "effective_density_of_valence_states_at_300_K_per_cm3": 2.6e+21, "distance_to_the_next_valence_band_of_its_spin_eV": 0.03}, "structure": {"cell": {"a": 5.347, "b": 5.421, "c": 5.849, "alpha": 95.35, "beta": 102.18, "gamma": 92.27}, "sites": [["Os", "2i", 0.2071, 0.0524, 0.0747], ["Cl", "2i", 0.1785, 0.2716, 0.4017], ["F", "2i", 0.2311, 0.3371, 0.9224], ["F", "2i", 0.2845, 0.7753, 0.2366], ["F", "2i", 0.352, 0.8815, 0.8262]], "relaxed_in": "r²SCAN+rVV10", "starting_structure": "a calculated one from the Alexandria database"}, "ground_state": {"method": "r²SCAN+rVV10", "program": "dft", "energy_above_hull_meV_per_atom": 29, "magnetic_order": "antiferromagnetic"}, "notes_on_the_results": {"notes": ["Electrons: 1.74 mₑ at 9° from a, 7.23 at 19° from [111] and 320 at 8° from [01−1], with a harmonic mean of 4.19. Their density-of-states mass, with all bands and valleys, is 9.41 mₑ. At the edge's own wavevector, the next band of its spin lies 0.30 eV higher. Among the states within 0.1 eV of the edge, that vertical distance falls to about 0.11 eV.", "Holes: 16.3 mₑ at 10° from [01−1], 76 at 22° from [011] and 250 at 13° from a, with a harmonic mean of 38.1. Their density-of-states mass, with all bands and valleys, is 22.3 mₑ. At the edge's own wavevector, the next band of its spin lies 0.16 eV lower. Among the states within 0.1 eV of the edge, that vertical distance falls to about 0.03 eV.", "The gap of these bands, 1.17 eV, is well under HSE06's, 2.31, so their edges may be other states than the real ones, or have other shapes.", "The magnetic cell is twice as large as the crystal's primitive cell. That folds the bands, so the next band can be the same one, brought from another wavevector.", "The remaining notes are on the crystal's structure and ground state.", "The crystal's relaxation moved far from the starting structure."], "on_the_method": {"known_error": "We have no test on magnets or on bands as narrow as its electrons' and holes', whose masses depend strongly on the functional, and whose real carriers often hop as small polarons."}}, "run_times": {"this_property": ["r²SCAN+rVV10 single point with band energies, 6 runs (20 atoms, 144 k-points, spin-polarised): from 12 s (bands at 21 k-points) to 89 s (bands at 320 k-points) on 16 vCPUs, summing to 3.7 min.", "BoltzTraP2, band interpolation and Boltzmann transport (20 atoms, 12 bands, 373 irreducible k-points): 10 s on 4 vCPUs (AMD EPYC).", "Together these used 60 vCPU-minutes."]}}